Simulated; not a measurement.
{"formula": "Y4Ir3Cu", "space_group": "P4/mmm", "property": "plasma frequency and Fermi velocity", "method": {"name": "r²SCAN", "program": "The DFT code and BoltzTraP2 26.3.1", "known_error": "In our tests on 28 metals, its plasma frequencies missed the measured ones by 13% in the median and were mostly too high, most of all in the magnets Fe and FeSn, at 1.7 and 2.6 times the measured."}, "notes": ["BoltzTraP2 interpolated the bands from 770 irreducible k-points. The sums over the Fermi surface are at 300 K, without spin–orbit coupling. The plasma frequency is Drude's, unscreened. All electrons are taken to have one mean free path λ, which isn't calculated. Correlations that make electrons heavier are left out.", "These are the figures of the magnetic order that is given, and can change much with that order."], "caution": "The crystal's structure or ground state is in some doubt; see the notes after the results.", "structure": {"cell": {"a": 4.84, "c": 6.877}, "sites": [["Y", "4i", 0, 0.5, 0.2474], ["Ir", "1a", 0, 0, 0], ["Ir", "1b", 0, 0, 0.5], ["Ir", "1c", 0.5, 0.5, 0], ["Cu", "1d", 0.5, 0.5, 0.5]], "relaxed_in": "r²SCAN", "starting_structure": "a calculated one from the Alexandria database"}, "values": {"plasma_frequency_eV": 4.68, "rms_fermi_velocity_1e5_m_per_s": 5.89, "resistivity_times_mean_free_path_1e-16_ohm_m2": 14.4, "lowest_plasma_frequency_eV": 4.51, "highest_plasma_frequency_eV": 4.77, "resistivity_times_mean_free_path_along_best_axis_1e-16_ohm_m2": 13.7, "resistivity_times_mean_free_path_along_worst_axis_1e-16_ohm_m2": 16.0, "spin_polarisation_of_current_percent": 28}, "ground_state": {"method": "r²SCAN", "program": "dft", "energy_above_hull_meV_per_atom": 32, "magnetic_order": "ferromagnetic", "kind_of_order_is_decided_in_this_method": false}, "notes_on_the_results": {"notes": ["The plasma frequency is 4.77 eV in the ab plane and 4.51 along c, with a root mean square of 4.68.", "The resistivity times λ is 13.7 × 10⁻¹⁶ Ω m² in the ab plane and 16.0 along c, with a harmonic mean of 14.4.", "The mean plasma frequency is 3.75 eV for the majority spin and 2.81 eV for the minority spin, which add in squares. In these sums the two spins have 0.23 and 0.25 states per eV and atom, with root-mean-square velocities of 6.81 and 4.89 × 10⁵ m/s. With one relaxation time, the current's spin polarisation is 28%, in favour of the majority spin.", "The remaining notes are on the crystal's structure and ground state.", "The magnetic order is undecided, since the lowest states are too close to rank with confidence. DFT often gives a metal weak moments that the real one lacks, so this one's may not be real."]}, "run_times": {"this_property": ["r²SCAN single point with band energies, 8 runs (8 atoms, 500 k-points, spin-polarised): from 13 s (bands at 60 k-points) to 30 s (bands at 320 k-points) on 16 vCPUs (AMD EPYC), summing to 2.9 min.", "BoltzTraP2, band interpolation and Boltzmann transport, 4 runs (8 atoms, 12 bands): from 8 s (60 irreducible k-points) to 12 s (770 irreducible k-points) on 4 vCPUs (Intel Xeon), summing to 39 s.", "Together these used 49 vCPU-minutes."]}}